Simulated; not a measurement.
{"formula": "Sc5Pt6In", "space_group": "Immm", "property": "optical response and colour of a metal", "method": {"name": "r²SCAN", "program": "dft", "known_error": "In our tests on 21 metals, its reflectance near 633 nm missed the measured one by 4 percentage points in the median, but by 19 to 28 in copper, TiN and AuAl₂, and in an earlier test by 38 in VN."}, "notes": ["The spectrum is that of independent particles, without local fields or spin–orbit coupling. The free electrons' damping isn't calculated, but taken as 0.1 eV. The transitions between bands are smeared by 0.1 eV, and their lifetimes, which would smooth peaks and dips, are left out.", "A reflectance is a flat surface's at normal incidence, and the colour is that of its mirror reflection in daylight. They and ε are means over polarisations. The film is free-standing and has that mean ε, and the sunlight is AM1.5G. The sphere is far smaller than the wavelength, and a value for a range is a mean over photon energy. The dip is the lowest clear local minimum from 390 to 750 nm, and its place is only rough.", "The lowest plasmon is taken as the first energy at which ε₁ rises through zero with an ε₂ under 2, or under 5 if that zero is sharp. The strongest peak of energy loss can lie far higher. Over 8 eV ε₁ often grazes zero, so the plasmon can be many eV wide, and another zero could have counted. Its energy hasn't been tested against measurement."], "values": {"unscreened_plasma_energy_of_free_electrons_eV": 5.03, "least_unscreened_plasma_energy_over_polarisations_eV": 4.21, "polarisation_of_plasmon_and_onset": "along b", "lowest_plasmon_eV": 12.15, "interband_onset_eV": null, "reflectance_percent": {"450 nm": 27, "550 nm": 49, "633 nm": 62, "650 nm": 64}, "permittivity_at_633_nm": {"ε1": -6.8, "ε2": 7.7}, "dip_in_reflectance": {"wavelength_nm": 420, "reflectance_percent": 25}, "interband_ε2": {"0.5 eV": 124, "0.75 eV": 58, "1 eV": 29, "1.25 eV": 15, "1.5 eV": 10, "2 eV": 7.3, "3 eV": 5.3, "5 eV": 15}, "plasmonic_quality_−ε1/ε2_at_633_nm": 0.87, "colour_CIELAB": {"L*": 76, "a*": 4, "b*": 26, "C*": 26}, "sunlight_absorbed_by_an_opaque_piece_percent": 35, "daylight_through_a_10_nm_film_percent": 51, "width_of_hyperbolic_range_eV": 0.0, "absorption_of_a_small_sphere_in_water_um2_per_um3": {"400 to 700 nm": 29, "700 to 1350 nm": 4.4}, "mean_interband_ε2_from_800_to_2500_nm": 39}, "structure": {"cell": {"a": 4.632, "b": 6.599, "c": 13.893}, "sites": [["Sc", "2a", 0, 0, 0], ["Sc", "4i", 0, 0, 0.3401], ["Sc", "4j", 0.5, 0, 0.1685], ["Pt", "4h", 0, 0.2696, 0.5], ["Pt", "8l", 0, 0.2415, 0.1731], ["In", "2d", 0.5, 0, 0.5]], "relaxed_in": "r²SCAN", "starting_structure": "a calculated one from the Alexandria database"}, "ground_state": {"method": "r²SCAN", "program": "dft", "energy_above_hull_meV_per_atom": 4, "magnetic_order": "none"}, "notes_on_the_results": {"notes": ["The free electrons' plasma energy is 5.03 eV (4.6 along a, 6.1 along b and 4.2 along c). The plasmon is given for light polarised along b, where the crystal conducts best. That polarisation's ε₁ first rises through zero at 2.58 eV, but with an ε₂ of 6.1 that is too damped to count as a plasmon. The lowest zero that is sharp, or has little loss, is the plasmon at 12.15 eV.", "Up to 8 eV, the mean ε₂ of the transitions between bands has a local peak of 17 at 4.7 eV. For light polarised along b, the ε₂ of the transitions between bands is already over 1 at 0.3 eV, the lowest energy that is looked at, so no onset is given. A clear window, in which it stays under 1 just above the plasmon, is looked for only where the plasmon lies under 5 eV.", "At 633 nm, depending on the polarisation, it reflects 63% along a, 61% along b and 62% along c, a contrast of 2 points.", "Between 0.5 and 5 eV, a small sphere of it in water absorbs with its most prominent peak at 2.38 eV, where its cross-section for each volume is 39 μm² per μm³ and ε is −1.9 + 5.4i for the polarisation that absorbs most. The sphere's plasmon needs ε₁ near −3.5 and a small ε₂.", "From 4.86 eV to 5.01 eV, ε₁ is negative for one polarisation and positive for another, and that is the widest of several such stretches. But to count as hyperbolic it has to be larger in size than ε₂ in both, and no such range is 0.05 eV wide. Within that stretch it comes nearest at 4.89 eV, where ε is −0.72 + 17i along a, 0.49 + 15i along b and 0.27 + 16i along c."]}, "run_times": {"this_property": ["r²SCAN single point with independent-particle optics (12 atoms, 320 k-points, 160-point k-mesh for the optics, 208 bands, k·p interpolation between the k-points): 1.7 min on 4 vCPUs (AMD EPYC)."]}}